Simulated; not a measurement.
{"formula": "ZrCoGe", "space_group": "P4/nmm", "property": "plasma frequency and Fermi velocity", "method": {"name": "r²SCAN", "program": "The DFT code and BoltzTraP2 26.3.1", "known_error": "In our tests on 28 metals, its plasma frequencies missed the measured ones by 13% in the median and were mostly too high, most of all in the magnets Fe and FeSn, at 1.7 and 2.6 times the measured."}, "notes": ["BoltzTraP2 interpolated the bands from 196 irreducible k-points. The sums over the Fermi surface are at 300 K, without spin–orbit coupling. The plasma frequency is Drude's, unscreened. All electrons are taken to have one mean free path λ, which isn't calculated. Correlations that make electrons heavier are left out.", "These are the figures of the magnetic order that is given, and can change much with that order.", "The remaining notes are on the crystal's structure and ground state.", "r²SCAN puts the magnetic metals Cr, Fe and Co too low in energy beside many of their compounds, so one that has been made can seem unstable, most of all where that element is among its competing phases.", "r²SCAN can give a metal moments that are too large, or that the real one lacks, and can choose the wrong order."], "caution": "The crystal's structure or ground state is in some doubt; see the notes after the results.", "structure": {"origin_choice": 2, "cell": {"a": 3.903, "c": 6.28}, "sites": [["Zr", "2c", 0.25, 0.25, 0.3071], ["Co", "2a", 0.75, 0.25, 0], ["Ge", "2c", 0.25, 0.25, 0.7704]], "relaxed_in": "r²SCAN", "starting_structure": "a calculated one from the Alexandria database"}, "values": {"plasma_frequency_eV": 2.91, "rms_fermi_velocity_1e5_m_per_s": 3.43, "resistivity_times_mean_free_path_1e-16_ohm_m2": 21.7, "lowest_plasma_frequency_eV": 1.9, "highest_plasma_frequency_eV": 3.3, "resistivity_times_mean_free_path_along_best_axis_1e-16_ohm_m2": 17.3, "resistivity_times_mean_free_path_along_worst_axis_1e-16_ohm_m2": 44.2, "spin_polarisation_of_current_percent": 31}, "ground_state": {"method": "r²SCAN", "program": "dft", "energy_above_hull_meV_per_atom": 24, "magnetic_order": "ferromagnetic"}, "notes_on_the_results": {"notes": ["The plasma frequency is 3.30 eV in the ab plane and 1.90 along c, with a root mean square of 2.91.", "The resistivity times λ is 17.3 × 10⁻¹⁶ Ω m² in the ab plane and 44.2 along c, with a harmonic mean of 21.7.", "The mean plasma frequency is 2.35 eV for the majority spin and 1.71 eV for the minority spin, which add in squares. In these sums the two spins have 0.28 and 0.16 states per eV and atom, with root-mean-square velocities of 3.47 and 3.36 × 10⁵ m/s. With one relaxation time, the current's spin polarisation is 31%, in favour of the majority spin.", "The remaining notes are on the crystal's structure and ground state.", "The crystal lies 24 meV per atom above another structure of this formula, one from the Materials Project in space group Pnma."]}, "run_times": {"this_property": ["r²SCAN single point with band energies (6 atoms, 1,024 k-points, bands at 84 k-points, spin-polarised): 23 s on 4 vCPUs (AMD EPYC).", "r²SCAN single point with band energies, 2 runs (6 atoms, 1,024 k-points, spin-polarised): 16 s (bands at 320 k-points) and 29 s (bands at 196 k-points) on 16 vCPUs.", "BoltzTraP2, band interpolation and Boltzmann transport, 2 runs (6 atoms, 10 bands): 7 s (196 irreducible k-points) and 9 s (84 irreducible k-points) on 4 vCPUs (Intel Xeon).", "Together these used 15 vCPU-minutes."]}}